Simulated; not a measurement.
{"formula": "Gd2Co2Br", "space_group": "P-6m2", "property": "orbital make-up of the electronic states", "method": {"name": "r²SCAN, with Löwdin's projections of the states", "program": "our DFT code", "known_error": "In our tests on 61 crystals, our DFT code and VASP agreed within 0.05 eV on a centre and 1 point on a share nine times in ten, but another choice of orbitals often changes a share by 10 to 60% of itself, and typically moves a centre by 0.1 eV, or by 0.3 for an early metal's d and 0.7 for a metal's p."}, "notes": ["Our DFT code projects the states on free atoms' orbitals, made orthogonal by Löwdin's method, and our own script averages over energy, so counts and shares are approximate.", "A shell's centre is the mean energy of the middle 80% of its filled states, over all its element's atoms, and its marks are the means around their 10% and 90% points. Its count includes its share of the bonds, so a formally empty shell has one too.", "r²SCAN puts Gd's filled 4f states about 3 eV too high, and its empty ones too low.", "Energies are from the Fermi level, and states are counted down to −12 eV, or −17 for Gd 5d and Br 4p. A shell may have gaps between its marks, so its centre is a mean and needn't be a level. Weight in a distant band can pull a mark far out, and the centre too.", "Densities of states are of both spins, and are converged to about 5%, except beside narrow peaks and in dips. Those at the Fermi level are averaged over about 0.1 eV, so beside a steep edge they take in its tail.", "The rest of the states lies in shells that aren't named, such as most elements' outer s, or in no orbital, as between the atoms. Most metals' empty p shells aren't projected on, so their neighbours' counts and shares take in part of that weight.", "The d shell of Gd is wide enough to take in part of the neighbours' states, so its weight in the filled states and at the Fermi level can be too high.", "These states are calculated without spin–orbit coupling, which would split Br 4p and Gd 4f.", "The remaining notes are on the crystal's structure and ground state.", "r²SCAN can give a metal moments that are too large, or that the real one lacks, and can choose the wrong order."], "values": {"filled_shells": {"Gd 5d": {"electrons_per_atom": 2.2, "centre_eV": -2.45, "lower_mark_eV": -5.6, "upper_mark_eV": -0.3}, "Gd 4f": {"electrons_per_atom": 7.0, "centre_eV": -5.86, "lower_mark_eV": -5.9, "upper_mark_eV": -5.8}, "Co 3d": {"electrons_per_atom": 7.8, "centre_eV": -2.55, "lower_mark_eV": -3.9, "upper_mark_eV": -1.0}, "Br 4p": {"electrons_per_atom": 5.4, "centre_eV": -6.01, "lower_mark_eV": -6.8, "upper_mark_eV": -4.9}}, "states_at_the_fermi_level_per_eV_per_atom": 1.09, "mean_states_per_eV_per_atom_in_ranges_from_the_fermi_level": {"−1.5 to 0 eV": 0.55, "−0.3 to 0 eV": 0.8, "0 to 0.3 eV": 0.86, "0 to 1.5 eV": 2.6}, "shares_at_the_fermi_level_percent": {"Co 3d": 52, "Gd 5d": 37, "Br 4p": 1, "Gd 4f": 1, "the rest": 9}, "states_at_the_fermi_level_per_eV_per_atom_of_its_element": {"Gd 5d": 1.01, "Gd 4f": 0.026, "Co 3d": 1.43, "Br 4p": 0.064}}, "structure": {"cell": {"a": 3.953, "c": 8.266}, "sites": [["Gd", "2g", 0, 0, 0.2195], ["Co", "1c", "1/3", "2/3", 0], ["Co", "1e", "2/3", "1/3", 0], ["Br", "1d", "1/3", "2/3", 0.5]], "relaxed_in": "r²SCAN", "starting_structure": "a calculated one, made by putting other elements into a structure from the Materials Project or the Crystallography Open Database and relaxing it with the learned potential PET-OMat"}, "ground_state": {"method": "r²SCAN", "program": "our DFT code", "energy_above_hull_meV_per_atom": 0, "magnetic_order": "ferrimagnetic"}, "notes_on_the_results": {"notes": ["Within 1.5 eV of the Fermi level the density of states, per eV and atom and averaged over about 0.1 eV, is highest (10.01) at +1.35 eV. It stays above half of that from +1.23 to +1.48 eV. Within 1.5 eV of the Fermi level it is lowest (0.34) at −1.05 eV."]}, "run_times": {"this_property": ["Our DFT code, r²SCAN single point with density of states (5 atoms, 500 k-points, 2,888-point k-mesh for the density of states, spin-polarised): 21 s on 16 vCPUs (AMD EPYC)."]}}